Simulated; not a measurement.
{"formula": "LiCr2PaO8", "space_group": "I-4m2", "property": "orbital make-up of the electronic states", "method": {"name": "r²SCAN, with Löwdin's projections of the states", "program": "our DFT code", "known_error": "In our tests on 61 crystals, our DFT code and VASP agreed within 0.05 eV on a centre and 1 point on a share nine times in ten, but another choice of orbitals often changes a share by 10 to 60% of itself, and typically moves a centre by 0.1 eV, or by 0.3 for an early metal's d and 0.7 for a metal's p."}, "notes": ["Our DFT code projects the states on free atoms' orbitals, made orthogonal by Löwdin's method, and our own script averages over energy, so counts and shares are approximate.", "A shell's centre is the mean energy of the middle 80% of its filled states, over all its element's atoms, and its marks are the means around their 10% and 90% points. Its count includes its share of the bonds, so a formally empty shell has one too.", "What a shell has below the lowest energy that is counted, as in the 2s bands of N, O and F, is left out, so its count can be short.", "Energies are from the valence-band top, and states are counted down to −12 eV. A shell may have gaps between its marks, so its centre is a mean and needn't be a level. Weight in a distant band can pull a mark far out, and the centre too.", "In reality the 5f states of Pa are much changed by spin–orbit coupling and by correlation, which are left out, so their figures are only a rough guide.", "The shares of the highest filled and the lowest empty state are means over any states that are degenerate with them. Those within 0.3 eV can differ, since a flatter band nearby can outweigh that state.", "The rest of the states lies in shells that aren't named, such as most elements' outer s, or in no orbital, as between the atoms. Most metals' empty p shells aren't projected on, so their neighbours' counts and shares take in part of that weight.", "The d shell of Pa is wide enough to take in part of the neighbours' states, so its weight in the filled states can be too high.", "The remaining notes are on the crystal's structure and ground state.", "Few compounds of Pa have been made, so a missing competing phase is likelier than usual.", "r²SCAN can choose the wrong magnetic order, or give one to a crystal that really has none."], "caution": "The crystal's structure or ground state is in some doubt; see the notes after the results.", "structure": {"cell": {"a": 6.917, "c": 6.383}, "sites": [["Li", "2a", 0, 0, 0], ["Cr", "2b", 0, 0, 0.5], ["Cr", "2c", 0, 0.5, 0.25], ["Pa", "2d", 0, 0.5, 0.75], ["O", "8i", 0.2018, 0, 0.3357], ["O", "8i", 0.3146, 0, 0.911]], "relaxed_in": "r²SCAN", "starting_structure": "a calculated one from the Alexandria database"}, "values": {"filled_shells": {"Cr 3d": {"electrons_per_atom": 3.9, "centre_eV": -4.98, "lower_mark_eV": -6.4, "upper_mark_eV": -0.9}, "Pa 6d": {"electrons_per_atom": 1.6, "centre_eV": -5.02, "lower_mark_eV": -6.4, "upper_mark_eV": -2.7}, "Pa 5f": {"electrons_per_atom": 1.5, "centre_eV": -3.59, "lower_mark_eV": -5.1, "upper_mark_eV": -0.9}, "O 2p": {"electrons_per_atom": 4.7, "centre_eV": -4.09, "lower_mark_eV": -6.1, "upper_mark_eV": -2.4}}, "shares_within_0.3_eV_of_the_valence_band_top_percent": {"Cr 3d": 51, "O 2p": 33, "Pa 5f": 9, "Pa 6d": 4, "the rest": 3}, "shares_within_0.3_eV_of_the_conduction_band_bottom_percent": {"Cr 3d": 53, "O 2p": 34, "Pa 5f": 7, "Pa 6d": 1, "the rest": 5}, "shares_of_the_highest_filled_state_percent": {"Cr 3d": 49, "O 2p": 38, "Pa 5f": 5, "Pa 6d": 4, "the rest": 4}, "shares_of_the_lowest_empty_state_percent": {"Cr 3d": 57, "O 2p": 28, "Pa 5f": 6, "Pa 6d": 2, "the rest": 6}}, "ground_state": {"method": "r²SCAN", "program": "our DFT code", "energy_above_hull_meV_per_atom": 85, "magnetic_order": "antiferromagnetic"}, "notes_on_the_results": {"notes": ["The remaining notes are on the crystal's structure and ground state.", "Without a U, the gap in r²SCAN of a compound with moments on an open d shell can be several times too narrow."]}, "run_times": {"this_property": ["Our DFT code, r²SCAN single point with density of states (24 atoms, 5×5×5 k-mesh, 576-point k-mesh for the density of states, spin-polarised): 86 s on 16 vCPUs (Intel Xeon)."]}}